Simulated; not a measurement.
{"formula": "Sc2Nb", "space_group": "C2/m", "property": "surface energy and work function", "of": {"face": "(0 0 1)", "terminations": ["Sc, with Sc at 0.34 Å beneath it as cut", "ScNb, with ScNb at 2.33 Å beneath it as cut"]}, "method": {"name": "r²SCAN on a slab", "program": "dft", "known_error": "In our r²SCAN tests, work functions were 0.2 eV too low on average and up to 0.7 (37 faces of 16 crystals), and five elements' mean surface energies within 21% of measurement; compounds' are untested."}, "notes": ["The surface stress is rough: in our test on one face of a metal, it went from 0.8 to 1.9 N/m with the mesh and the thickness.", "The cut breaks 22.2 Sc–Sc (3.32 to 3.36 Å) and 16.7 Sc–Nb (2.97 to 3.08 Å) bonds per nm², for the two new faces together.", "The slab's two sides differ, so its energy and stress are their means, and any pair of numbers is in the order of the terminations.", "The slab is bare and stoichiometric. A learned potential (PET-OMat) chose its cut and starting positions, from which r²SCAN relaxed it, with its middle held. A reconstruction may have been missed, and no other thickness was tried."], "values": {"mean_surface_energy_J_per_m2": 1.62, "work_function_eV": [3.64, 3.93], "mean_tensile_surface_stress_averaged_over_directions_N_per_m": 0.7, "outer_atoms_move_out_from_slab_middle_A": [{"Sc": -0.08}, {"Nb": -0.16, "Sc": 0.0}]}, "structure": {"cell": {"a": 11.665, "b": 3.088, "c": 8.626, "beta": 122.25}, "sites": [["Sc", "4i", 0.1153, 0, 0.3412], ["Sc", "4i", 0.3555, 0, 0.9766], ["Nb", "4i", 0.3832, 0, 0.3397]], "relaxed_in": "r²SCAN", "starting_structure": "a calculated one from the Open Quantum Materials Database", "slab": {"atoms": 12, "thickness_A": 14.6, "surface_cell": {"a": 3.09, "b": 6.03, "gamma": 104.8}}}, "ground_state": {"method": "r²SCAN", "program": "dft", "energy_above_hull_meV_per_atom": 80, "magnetic_order": "none"}, "notes_on_the_results": {"notes": ["Another cut of this face gives 1.69 J/m²."]}, "run_times": {"this_property": ["The learned potential PET-OMat, first guess at the structure, which DFT may not use (6 atoms): 12 s on 4 vCPUs (AMD EPYC).", "The learned potential PET-OMat, screening and relaxations of candidate slabs, 3 runs (at most 112 atoms): from 63 s (1 face) to 4.3 min (14 faces) on 16 vCPUs (AMD EPYC), summing to 6.4 min.", "r²SCAN relaxation in a fixed cell, 2 runs (cell with vacuum): 90 s (12 atoms, 72 k-points, 4 steps) and 11 min (18 atoms, 60 k-points, 6 steps) on 4 vCPUs.", "r²SCAN relaxation in a fixed cell, 3 runs (cell with vacuum): from 21 s (12 atoms, 72 k-points, 6 steps) to 70 s (18 atoms, 60 k-points, 7 steps) on 16 vCPUs (AMD EPYC), summing to 1.9 min.", "r²SCAN single point, 4 runs: from 44 s (6 atoms, 1,458 k-points) to 4.2 min (12 atoms, 162 k-points, cell with vacuum) on 4 vCPUs, summing to 10 min.", "r²SCAN single point, 4 runs: from 22 s (6 atoms, 1,764 k-points) to 47 s (18 atoms, 126 k-points, cell with vacuum) on 16 vCPUs (AMD EPYC), summing to 2.2 min.", "Together these used 4.4 vCPU-hours.", "These runs were for 5 cuts of its faces together."]}}